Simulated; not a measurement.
{"formula": "SrTcN3", "space_group": "C2/c", "property": "relaxed structure and formation energy", "method": {"name": "r²SCAN", "program": "dft", "known_error": "On compounds other than oxides and halides in our tests, it missed measured formation enthalpies by 0.06 eV per atom and volumes by 1.6% on average. Its competing phases and elements may have used any of our builds. Put on one zero, their energies agreed within 0.13 meV per atom in nine of ten, but about one magnetic run in fifty ended in another state."}, "notes": ["A learned potential took the relaxation's first steps, and DFT finished it. No distortion of lower symmetry was looked for, except any that an order of spins or orbitals brings, so the crystal may be unstable against one.", "The hull is built from a list of measured and predicted phases of these elements, in the same method. Most of those were relaxed by a learned potential and then loosely by DFT, which in a few left the potential's cell as it was.", "In our tests the cohesive energies of 22 transition metals missed by 0.4 eV per atom on average, and a compound carries its elements' errors in proportion.", "The density takes Tc's mass number as 98.", "A label such as Sr1 counts that element's sites, in the structure's order.", "The formation energy is relative to fcc Sr (ferromagnetic in r²SCAN, unlike the real metal; the moments lower that metal by about 8 meV per Sr atom), hcp Tc and N₂ molecules.", "The relaxed crystal is itself among the listed phases, one from the Materials Project.", "Technetium has no stable isotope, so this crystal is radioactive.", "The gap in r²SCAN is typically 20 to 30% too narrow, by our tests."], "values": {"formation_energy_eV_per_atom": -0.535, "energy_above_hull_meV_per_atom": 84, "cohesive_energy_eV_per_atom": 5.02, "band_gap_eV": 1.91, "gap_is_direct": false, "least_direct_gap_eV": 1.95, "density_g_per_cm3": 4.56, "volume_Å3_per_atom": 16.57, "magnetic_order": "none", "dimensions_of_bonding": 3, "is_polar": false, "nearest_neighbours_Å": {"Tc–N": 1.71, "Sr–N": 2.51}, "neighbours": {"Sr1": "6 N (2 at 2.51, 2 at 2.54 and 2 at 2.62 Å) [SrN₆ octahedron, angles 72 to 101°]", "Sr2": "8 N at 2.65 to 2.94 Å", "Tc": "4 N at 1.71 to 1.90 Å [TcN₄ tetrahedron, uneven bonds, angles 104 to 113°]", "N1": "1 Tc at 1.74 Å and 3 Sr (1 at 2.54, 1 at 2.62 and 1 at 2.75 Å)", "N2": "1 Tc at 1.71 Å and 2 Sr at 2.51 and 2.65 Å", "N3": "2 Tc at 1.89 and 1.90 Å (139° apart) and 2 Sr at 2.84 and 2.94 Å"}, "shortest_distances_of_other_pairs_Å": {"Sr–Tc": 3.44, "Tc–Tc": 3.55, "Sr–Sr": 3.6}, "lowest_mixture_of_other_formulas": [{"formula": "SrTc2N4", "space_group": "Cmm2", "share_of_atoms": 0.525, "formation_energy_eV_per_atom": -0.584, "structure_is_from": "our own calculations"}, {"formula": "Sr5Tc2N7", "space_group": "P-1", "share_of_atoms": 0.35, "formation_energy_eV_per_atom": -0.889, "structure_is_by_analogy": true}, {"formula": "N2", "space_group": "Pa-3", "share_of_atoms": 0.125, "formation_energy_eV_per_atom": -0.016, "structure_is_from": "the Materials Project"}], "energy_above_that_mixture_meV_per_atom": 84}, "structure": {"cell": {"a": 10.83, "b": 10.435, "c": 6.08, "beta": 105.27}, "sites": [["Sr", "4e", 0, 0.0927, 0.25], ["Sr", "4e", 0, 0.6723, 0.25], ["Tc", "8f", 0.2115, 0.4124, 0.257], ["N", "8f", 0.1235, 0.1099, 0.6671], ["N", "8f", 0.1378, 0.2703, 0.1662], ["N", "8f", 0.1542, 0.4759, 0.5067]], "relaxed_in": "r²SCAN", "before_relaxation": {"source": "a calculated one from the Materials Project", "space_group": "C2/c", "cell": {"a": 10.845, "b": 10.435, "c": 6.088, "beta": 105.36}, "sites": [["Sr", "4e", 0, 0.0929, 0.25], ["Sr", "4e", 0, 0.6723, 0.25], ["Tc", "8f", 0.2116, 0.4126, 0.256], ["N", "8f", 0.124, 0.1099, 0.6678], ["N", "8f", 0.138, 0.2706, 0.167], ["N", "8f", 0.1544, 0.4766, 0.5049]]}}, "notes_on_the_results": {"notes": ["Through its 6 N, Sr1 shares edges with 5 Sr, and corners with 6 Tc. Through its 8 N, Sr2 shares edges with 5 Sr and 4 Tc, and corners with 4 Tc. Through its 4 N, Tc shares edges with 2 Sr, and corners with 5 Sr and 2 Tc (Tc–N–Tc 139°).", "Another structure of this formula, one from the Materials Project in space group C2/m, lies 29 meV per atom above the crystal.", "No moments survive from a start with parallel spins.", "The band gap is indirect, from a point near k = (0.9, 0, 0.15) to a point near k = (0.18, 0, −0.17). The least direct gap lies at a point near k = (0.91, 0, 0.13). Here k is in the reciprocal axes of the conventional cell."]}, "run_times": {"relaxation_and_ground_state": ["r²SCAN single point (20 atoms, 30 k-points, spin-polarised): 32 s on 4 vCPUs (Intel Xeon).", "r²SCAN single point (20 atoms, 120 k-points): 9 s on 16 vCPUs (AMD EPYC).", "r²SCAN relaxation (20 atoms, 30 k-points, 7 steps): 6 s on 16 vCPUs (AMD EPYC).", "r²SCAN single point with band energies, 2 runs (20 atoms, 30 k-points): 7 s (bands at 77 k-points) and 14 s (bands at 35 k-points) on 16 vCPUs.", "r²SCAN single point with band energies (20 atoms, 30 k-points, bands at 15 k-points): 27 s on 4 vCPUs (Intel Xeon).", "Together these used 14 vCPU-minutes."]}}